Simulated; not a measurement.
{"formula": "BiSbTe3", "space_group": "P2/m", "property": "point defect", "of": {"defect": "Te on Sb's site"}, "method": {"name": "HSE06 supercell at one k-point, with the atoms relaxed from where r²SCAN+rVV10 left them after a search in PBEsol, and corrected for its size, with r²SCAN+rVV10's changes of energy in a larger supercell of 100 atoms", "program": "VASP 6.6.1, with our DFT code for the band gap and the permittivities, and pydefect 0.10.1 for the correction", "known_error": "This sort of defect wasn't checked systematically, but donors' levels deeper than 0.1 eV were 0.3 eV from measured ones on average, and anion vacancies' 0.5 eV; those tests had no larger supercell and no relaxation in the hybrid."}, "notes": ["Only the nearest neighbours are listed, so longer bonds may be left out.", "The remaining notes are on the crystal's structure and ground state.", "The ground state's two gaps alone don't show whether spin–orbit coupling has inverted the bands.", "Without spin–orbit coupling, the gap in r²SCAN+rVV10 of a compound of Pb, Bi or Po can be far wider than the real one, as it is in PbTe and Bi₂Te₃.", "With spin–orbit coupling a gap in r²SCAN+rVV10 is usually too narrow, unless the bands are inverted, so it needn't be nearer the real one than the gap without."], "caution": "Some of these results are doubtful; see the notes after them.", "structure": {"cell": {"a": 7.521, "b": 4.338, "c": 10.715, "beta": 103.49}, "sites": [["Bi", "2m", 0.3964, 0, 0.1946], ["Sb", "2n", 0.1015, 0.5, 0.8087], ["Te", "1a", 0, 0, 0], ["Te", "1e", 0.5, 0.5, 0], ["Te", "2m", 0.207, 0, 0.6467], ["Te", "2n", 0.2762, 0.5, 0.3593]], "relaxed_in": "r²SCAN+rVV10", "starting_structure": "an ordered model of a disordered alloy, made by putting other elements into a structure from the Materials Project or the Crystallography Open Database and relaxing it with the learned potential PET-OMat"}, "values": {"host_band_gap_eV": 0.64, "stable_charges": [1, -1], "further_charges_may_be_stable": true, "transition_levels": [{"charges": "+1/-1", "above_valence_band_eV": 0.39, "below_conduction_band_eV": 0.25}]}, "ground_state": {"method": "r²SCAN+rVV10", "program": "our DFT code", "energy_above_hull_meV_per_atom": 0, "magnetic_order": "none"}, "notes_on_the_results": {"notes": ["Charges from +1 to −1 were calculated, in a supercell of 50 atoms whose images lie 11.5 Å apart. There, at one mean-value k-point, away from Γ, VASP relaxed 18 defect structures with PBEsol, and then, with r²SCAN+rVV10, the best at each charge that the defect held. A relaxation stops, often at its first step in the second functional, once it is predicted to gain under 4 meV more in the first or 8 meV in the second, and that gain is counted. One that runs out of steps may have up to 50 meV left. The size correction (after Kumagai and Oba) uses a static permittivity of 23 to 154 by axis, from our DFT code's perturbation theory with r²SCAN. That functional gives this crystal a direct gap of only 0.49 eV, so the permittivity is a rough one, from a coarse k-mesh that avoids the points of high symmetry.", "VASP then relaxed the perfect cell and three of the defect's structures in HSE06, on the same lattice but without dispersion forces. The perfect cell's atoms moved by up to 0.06 Å, which gained 0.09 eV, and the defect's structures were given the same moves beforehand. The valence-band top is the perfect cell's highest level, moved by r²SCAN's step from its k-point to the true top. The gap of 0.64 eV is HSE06's by our DFT code on r²SCAN's structure, plus the 0.01 eV by which relaxing widened it at the cell's k-point. These values leave out spin–orbit coupling, which narrows the ground state's gap by 0.37 eV.", "With r²SCAN+rVV10, VASP also relaxed the states that are stable or nearly so in a larger supercell, of 100 atoms whose images lie 15.1 Å apart, and corrected them likewise. That changed their energies by +0.02 eV at +1, +0.06 eV at 0 and +0.12 eV at −1. HSE06 wasn't run in that cell, and its energies at those charges are given the same changes.", "As the Fermi level rises through the gap, the defect's charge goes from +1 to −1. (+1/−1) lies 0.39 eV above the valence-band top and 0.25 eV below the conduction-band bottom. It takes more than one electron at once, but there the charge 0 lies 0.09 eV higher, so near that a negative U isn't shown.", "Counting from the valence-band top, the study from r²SCAN+rVV10's energies, in HSE06's gap of 0.63 eV on r²SCAN's structure, has (+1/−1) at 0.40 eV.", "At a charge of +1, it has 6 Te at 2.94 to 3.14 Å, where Sb had 6 Te at 2.95 to 3.19 Å. At a charge of −1, it has 3 Te at 2.84 to 3.03 Å, where Sb had 6 Te at 2.95 to 3.19 Å, and lies 1.4 Å off the site.", "The defect's own relaxation in HSE06 gained 0.01 eV at +1, 0.02 eV at 0 and 0.04 eV at −1.", "The following capture's numbers are only for information, and aren't settled, since one of its two states isn't counted as stable. At a charge of 0 the defect can capture an electron from the conduction-band bottom, which frees 0.34 eV. The atoms then move, by 18.4 amu^½ Å in mass-weighted distance, and give 0.29 eV to phonons, so the emission peaks at 0.06 eV. Of that relaxation, 0.04 eV is the correction for the cell's size, mostly for the ions' polarisation beyond it. The motion and its forces are only those within the cell. By the forces that set off that motion, the phonons' mean energy is 11 meV, and so the Huang–Rhys factor is 27. That makes the band 0.13 eV wide at half its height in the cold, and 0.29 eV at 300 K. The two states' parabolas cross 0.00 eV up, which is the classical barrier to capture without light. Any error in HSE06's gap passes into these energies. This capture is at the level (0/−1), 0.30 eV above the valence-band top and 0.34 eV below the conduction-band bottom. That isn't among the levels above, since the state at a charge of 0 misses being stable by 0.09 eV where it comes nearest. In that state, with one unpaired electron and 57% of the atoms' spin on two Te, it has 6 Te at 2.87 to 3.35 Å, where Sb had 6 Te at 2.95 to 3.19 Å."]}, "run_times": {"this_property": ["Our DFT code, r²SCAN single point, 2 runs (10 atoms): 9 s (30 k-points) and 19 s (120 k-points) on 4 vCPUs (AMD EPYC).", "Our DFT code, r²SCAN single point with band energies (10 atoms, 72 k-points, bands at 124 k-points): 15 s on 16 vCPUs (AMD EPYC).", "Our DFT code, r²SCAN single point with band energies, 3 runs (10 atoms): from 14 s (70 k-points, bands at 4 k-points) to 20 s (72 k-points, bands at 33 k-points) on 4 vCPUs (AMD EPYC), summing to 49 s.", "Our DFT code, HSE06 single point with band energies (10 atoms, 50 k-points, bands at 7 k-points): 4.8 min on 16 vCPUs (AMD EPYC).", "Our DFT code, r²SCAN DFPT permittivity and Born charges with their ground state (10 atoms, 30 k-points): 2.0 min on 16 vCPUs (AMD EPYC).", "Our DFT code, r²SCAN DFPT Γ-point phonons with their ground state (10 atoms, 30 k-points): 6.3 min on 16 vCPUs (AMD EPYC).", "pydefect, finite-size charge corrections, 22 runs: 2 to 4 s each on 4 vCPUs, summing to 65 s.", "Its runs, timed or not, include those on the perfect crystal, and the semilocal search for the defect's structures."]}}